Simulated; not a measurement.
{"formula": "RbZnPO4", "space_group": "P2_1", "property": "large polarons", "method": {"name": "r²SCAN, by Fröhlich's model and Feynman's solution of it, from the band masses, the Born charges and the vibrations at Γ", "program": "dft", "known_error": "In our tests on six simple semiconductors and halides, the electrons' coupling lay within 20% of the value that follows from measurements in five (listed by Devreese, arXiv:cond-mat/0004497) and was half of it in CuCl (whose measured phonon we took from memory), and holes, edges of d or f bands and compounds of Pb, Bi or Po weren't tested."}, "notes": ["Masses are in electron masses, at the polar phonons' energy from each band edge, and α is the Fröhlich coupling. The model leaves out short-range forces, which can trap a carrier whatever its α.", "Here k is in the reciprocal vectors of the cell that is given.", "The remaining notes are on the crystal's structure and ground state.", "The gap in r²SCAN is typically 20 to 30% too narrow, by our tests."], "caution": "Some of these results are doubtful; see the notes after them.", "values": {"electron_frohlich_coupling": 3.68, "electron_polaron_binding_meV": 149, "electron_polaron_mass_m_e": 1.1, "hole_frohlich_coupling": 14.2, "hole_polaron_binding_meV": null, "hole_polaron_mass_m_e": null, "mean_longitudinal_polar_phonon_meV": 38}, "structure": {"cell": {"a": 8.886, "b": 5.412, "c": 8.906, "beta": 90.34}, "sites": [["Rb", "2a", 0.0028, 0, 0.3124], ["Rb", "2a", 0.4902, 0.462, 0.801], ["Zn", "2a", 0.1706, 0.009, 0.9078], ["Zn", "2a", 0.3252, 0.465, 0.4233], ["P", "2a", 0.1906, 0.5066, 0.0985], ["P", "2a", 0.3063, 0.9729, 0.5785], ["O", "2a", 0.0333, 0.4761, 0.1682], ["O", "2a", 0.203, 0.3605, 0.9501], ["O", "2a", 0.221, 0.2157, 0.5439], ["O", "2a", 0.2239, 0.7606, 0.4961], ["O", "2a", 0.2236, 0.7831, 0.0693], ["O", "2a", 0.3095, 0.406, 0.2096], ["O", "2a", 0.3095, 0.9237, 0.7489], ["O", "2a", 0.4667, 0.998, 0.5192]], "relaxed_in": "r²SCAN", "starting_structure": "a calculated one from the Materials Project"}, "ground_state": {"method": "r²SCAN", "program": "dft", "energy_above_hull_meV_per_atom": 0, "magnetic_order": "none"}, "notes_on_the_results": {"notes": ["ε∞ is 2.53 and ε₀ is 7.24, and 1/ε∞ − 1/ε₀, as a mean over directions, is 0.255. The longitudinal polar modes that screen most lie between 13 and 138 meV. One mean stands for them only roughly.", "Electrons, at Γ: the conductivity mass is 0.48, and α uses ⟨√m⟩² = 0.48. Summed over the polar modes, α is 3.68, and with a mean phonon of 38 meV the length √(ħ/2mω) is 14.4 Å. The polaron is bound by 149 meV, and its mass is 1.1.", "Holes, at the zone-boundary point k = (0, 0, 0.5): the conductivity mass is 3.7, and α uses ⟨√m⟩² = 7.8. Summed over the polar modes, α is 14.15, and with a mean phonon of 39 meV the length √(ħ/2mω) is 3.5 Å. The polaron is bound by 950 meV, and its mass is 24000. With the band's anisotropy, the coupling is taken to add to the polaron's mass as α = 24.31 would in a round band. By direction and band, the masses run from about 1.4 to 170 or more, so one mass stands for them only roughly. The polaron's binding and mass count as no value, since so strongly coupled a carrier may well trap itself and hop, which a large polaron's model doesn't describe."]}, "run_times": {"this_property": ["r²SCAN DFPT Γ-point phonons, permittivity and Born charges with their ground state (28 atoms, 24 k-points, further k-points of its own for the field's response): 74 s on 16 vCPUs (AMD EPYC).", "r²SCAN single point with band energies, 2 runs (28 atoms, 24 k-points, bands at 105 k-points): 67 s each on 16 vCPUs (Intel Xeon).", "Together these used 55 vCPU-minutes."]}}